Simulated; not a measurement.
{"material": "amorphous TeO₂", "defect": "Ge in place of Te", "method": "These results are calculated by density functional theory, in the hybrid HSE06 unless a key names another functional. The film is modelled by 6 periodic cells, with no surface, which were chosen from 8 for a low energy and a wide gap. First the learned potential PET-MAD-S 1.6 quenched them from the melt at about 50 K/ps, with springs to keep hot anions from pairing. r²SCAN then aged each by keeping whichever of over 100 local disturbances lowered it, and r²SCAN+rVV10 relaxed it to zero stress. Plain r²SCAN then relaxed its atoms once more. Each site is a random Te atom of a cell. The film only relaxes about the defect, and isn't melted or annealed with it, so an impurity that was there during growth may be bonded otherwise. Our plane-wave PAW DFT code relaxed each charge at fixed volume and spin, first in r²SCAN (500 eV) from distorted starts and from the neighbouring charges' structures, and then in HSE06 (450 eV) from the best of those, at Γ. Spin–orbit coupling and zero-point motion are left out. Charged cells have Kumagai and Oba's correction, and vertical levels that of Gake et al., both in our own code, with the film's dielectric constants from perturbation theory in r²SCAN, at Γ in one to three of its cells.", "known_error": "In our tests, mostly on vacancies, H and main-group guests in oxides and nitrides, a site's thermodynamic level in HSE06 moved by 0.05 eV in VASP at the same structures (root mean square), by 0.2 in a cell four times as large, and by 0.2 with 60% more starts, which moved a mean of six sites by 0.1. Most hardly moved, and a few by 1 eV or more. Those starts moved HSE06's vertical levels by 0.4 eV, and formation energies in both HSE06 and r²SCAN by 0.2, apart from two sites in Si₃N₄. Where we compared them, HSE06's gaps of such cells lay from about 1.5 eV under measured ones (SiO₂ and AlN) to about 1 over (Nb₂O₅), so whether a level near an edge is in a real film's gap isn't settled.", "check_against_measurements": "In HSE06, eleven vertical levels in amorphous oxides were 0.9 eV from measured absorption, photoemission and detrapping energies (root mean square), which misses our bar of 0.6, though an absorption also has the attraction that these leave out. The error in a change was 1.2 eV, against 2.1 for predicting none. HSE06's thermodynamic levels in two silicate glasses failed against redox potentials in melts: under 80% of pairs were in order, and changes were worse than predicting none. A melt compensates each charge and these cells don't, and the errors follow the defect's charge, by about 1 eV for each unit.", "definitions": "A level is the Fermi level at which two relaxed charges are equal in energy, whatever barrier lies between them. A vertical level keeps the atoms of its first charge, and has no attraction between electron and hole. Each method's edges are its own highest filled and lowest empty levels of the same cell with nothing added. They can be tail states, and they and the film's own traps can lie on the miscoordinated atoms that a fast quench leaves. U is the level at which a charge gains an electron less that at which it loses one. It is given only at sites where every carrier is on or beside the defect, and the spin on the Ge changes in both steps with no bond between anions made or broken, so its mean needn't be the difference of the mean levels. A carrier counts as spread if under about half of it lies in a sphere of 15 atoms' volume. So small a cell can't hold a shallow, hydrogen-like state. A state with no unpaired electron is spin-restricted. Each method has its own state of each charge, which is the lowest that it found, except that one with a spread carrier has to be 0.7 eV lower to count, and one with a carrier trapped elsewhere 0.5 eV. Charges that weren't tried can be lower, as the film itself can trap further carriers. A bond is any contact within 0.45 Å of the covalent radii's sum that no third atom bridges at over 80°. Formation energies have the Fermi level at the method's own valence edge, and exchange atoms with Ge and trigonal Te. They leave out what the glass itself gained, where undoing the defect shows a gain. If the Ge held all the change, its formal valence would be the charge plus 4. An atom's spin or share is that in its Voronoi cell.", "charges_tried": ["+1", "0", "−1", "−2"], "site": "6 of 6", "place_angstrom": [8.3, 7.42, 9.07], "bonds_of_the_Te_that_was_there_in_r2scan": "O at 1.89, O at 1.90, O at 1.94 Å", "the_host_cells_atoms_by_number_of_bonds_in_r2scan": {"O": {"1": 6, "2": 59, "3": 3}, "Te": {"3": 7, "4": 23, "5": 4}}, "structure_before_relaxing_made_from_the_r2scan_host": {"lattice_angstrom": [[11.893, 0.335, 0.009], [0.335, 11.0, 0.235], [0.012, 0.231, 12.333]], "positions_angstrom": {"O1": [7.55, 8.55, 1.08], "O2": [6.77, 0.76, 7.57], "O3": [0.49, 6.57, 5.17], "O4": [11.77, 10.83, 11.58], "O5": [7.14, 11.31, 1.65], "O6": [11.79, 1.25, 8.59], "O7": [9.92, 4.62, 5.18], "O8": [5.36, 3.52, 10.26], "O9": [9.12, 1.61, 8.93], "O10": [6.45, 7.18, 3.12], "O11": [2.31, 1.28, 10.06], "O12": [8.0, 2.45, 2.32], "O13": [5.99, 5.73, 5.47], "O14": [1.18, 7.8, 7.3], "O15": [2.62, 2.95, 5.1], "O16": [5.87, 5.89, 0.74], "O17": [2.37, 4.57, 7.22], "O18": [4.67, 8.47, 11.64], "O19": [0.33, 5.23, 8.66], "O20": [9.49, 1.94, 4.45], "O21": [5.15, 10.5, 9.87], "O22": [4.75, 3.03, 7.01], "O23": [12.02, 5.08, 3.08], "O24": [9.6, 10.71, 3.03], "O25": [7.17, 8.66, 9.95], "O26": [8.67, 8.79, 7.75], "O27": [10.53, 3.58, 7.85], "O28": [7.69, 4.19, 4.2], "O29": [2.49, 6.7, 11.8], "O30": [4.27, 6.38, 3.49], "O31": [3.87, 4.59, 1.78], "O32": [3.88, 9.08, 4.12], "O33": [2.95, 2.08, 1.41], "O34": [7.34, 9.42, 3.81], "O35": [8.97, 10.5, 5.77], "O36": [11.97, 7.04, 1.03], "O37": [1.68, 7.37, 3.15], "O38": [3.4, 7.02, 5.8], "O39": [10.39, 8.61, 10.47], "O40": [5.71, 2.93, 1.18], "O41": [11.02, 10.19, 7.47], "O42": [11.5, 9.58, 4.54], "O43": [5.98, 11.1, 5.32], "O44": [7.02, 6.63, 7.92], "O45": [2.05, 9.34, 12.25], "O46": [8.48, 6.97, 4.86], "O47": [4.93, 9.66, 1.68], "O48": [6.75, 1.27, 10.22], "O49": [10.68, 5.1, 12.23], "O50": [0.17, 1.71, 5.9], "O51": [1.97, 10.31, 7.0], "O52": [6.76, 5.85, 10.38], "O53": [2.38, 4.11, 10.01], "O54": [2.14, 0.41, 4.41], "O55": [8.4, 6.03, 1.86], "O56": [5.5, 9.28, 7.5], "O57": [9.94, 6.26, 7.27], "O58": [1.45, 4.14, 0.64], "O59": [4.45, 5.66, 8.64], "O60": [4.56, 1.49, 11.74], "O61": [11.83, 10.4, 1.81], "O62": [11.96, 3.03, 10.88], "O63": [12.06, 2.37, 2.12], "O64": [8.02, 4.12, -0.04], "O65": [9.77, 2.14, 0.13], "O66": [2.4, 10.34, 2.27], "O67": [8.94, 10.88, 11.44], "O68": [3.01, 8.86, 9.11], "Te69": [5.48, 11.16, 7.09], "Te70": [7.69, 6.2, 12.4], "Te71": [3.32, 7.79, 0.53], "Te72": [5.19, 7.44, 4.88], "Te73": [11.39, 11.17, 3.56], "Te74": [8.03, 11.14, 4.19], "Te75": [7.47, 2.13, 0.58], "Te76": [11.85, 6.94, 3.16], "Te77": [4.01, 3.16, 0.29], "Te78": [0.59, 5.75, 12.0], "Te79": [1.16, 2.48, 9.3], "Te80": [8.04, 5.36, 5.77], "Te81": [1.28, 10.76, 0.58], "Te82": [9.39, 3.54, 3.5], "Te83": [11.35, 5.13, 6.92], "Te84": [6.1, 4.81, 8.95], "Te85": [4.83, 1.62, 9.88], "Te86": [1.46, 3.27, 2.43], "Te87": [3.81, 4.18, 5.95], "Te88": [10.31, 9.65, 11.97], "Te89": [1.27, 9.33, 8.45], "Te90": [10.04, 9.01, 6.4], "Te91": [10.11, 3.62, 11.16], "Te92": [8.23, 7.83, 2.92], "Te93": [1.81, 8.01, 5.26], "Te94": [4.98, 8.68, 9.41], "Te95": [2.32, 5.6, 8.85], "Te96": [10.45, 1.68, 7.33], "Te97": [3.95, 10.72, 3.24], "Te98": [8.28, 11.15, 9.47], "Te99": [6.38, 9.96, 0.51], "Te100": [1.98, 1.24, 6.09], "Te101": [5.51, 5.2, 2.56], "Ge102": [8.3, 7.42, 9.07]}}, "gap_in_hse06_ev": 3.91, "gap_in_r2scan_ev": 3.09, "levels": [{"charges": "+1/0", "above_valence_edge_in_hse06_ev": 0.31, "below_conduction_edge_in_hse06_ev": 3.6, "above_valence_edge_in_r2scan_ev": 0.02, "notes_on_hse06": ["Here a carrier lies mainly on the film's atoms beyond the defect's first neighbours at charge +1, in a trap that the film has anyway or that the defect made."]}, {"charges": "0/−1", "above_valence_edge_in_hse06_ev": 3.04, "below_conduction_edge_in_hse06_ev": 0.87, "above_valence_edge_in_r2scan_ev": 2.99, "notes_on_hse06": ["Here a carrier lies mainly on the film's atoms beyond the defect's first neighbours at charge −1, in a trap that the film has anyway or that the defect made."]}, {"charges": "−1/−2", "above_valence_edge_in_hse06_ev": 1.95, "below_conduction_edge_in_hse06_ev": 1.96, "above_valence_edge_in_r2scan_ev": 1.46, "notes_on_hse06": ["Here a carrier lies mainly on the film's atoms beyond the defect's first neighbours at charge −1 and −2, in a trap that the film has anyway or that the defect made."]}, {"charges": "0/−2", "above_valence_edge_in_hse06_ev": 2.49, "below_conduction_edge_in_hse06_ev": 1.41, "above_valence_edge_in_r2scan_ev": 2.23, "notes_on_hse06": ["Here a carrier lies mainly on the film's atoms beyond the defect's first neighbours at charge −2, in a trap that the film has anyway or that the defect made."]}], "gained_by_the_glass_itself_in_hse06_ev": 0.01, "states_in_hse06": [{"charge": "+1", "unpaired_electrons": 1, "carriers": "some trapped elsewhere in the film", "lowest_of_the_charges_tried_at_fermi_levels": "below 0.31 eV", "formation_energy_in_r2scan_ev": -2.12, "correction_included_in_hse06_ev": 0.04, "bonds_of_the_added_Ge": "O at 1.71, O at 1.74, O at 1.76, O at 1.78 Å", "atoms_with_most_spin": [{"atom": "Te76", "spin": 0.22, "from_the_added_atom_angstrom": 6.6, "bonds": "O at 1.83, O at 1.98, O at 2.00, O at 2.07, O at 2.08 Å"}, {"atom": "O61", "spin": 0.19, "from_the_added_atom_angstrom": 6.2, "bonds": "Te at 1.98, Te at 2.02 Å"}, {"atom": "O23", "spin": 0.12, "from_the_added_atom_angstrom": 6.3, "bonds": "Te at 1.92, Te at 2.00 Å"}], "other_minima": [{"uncorrected_energy_over_this_in_hse06_ev": 0.14, "unpaired_electrons": 1}], "unpaired_electrons_tried_in_either_method": [1], "starts": {"HSE06": 3, "r²SCAN": 13}, "largest_force_ev_per_angstrom": 0.03, "relaxed_positions_of_atoms_that_moved_over_0.15_angstrom": {"O1": [7.2, 8.54, 1.37], "O2": [6.54, -0.04, 7.51], "O3": [0.8, 8.36, 4.24], "O4": [11.37, 10.25, 11.47], "O6": [11.03, 1.54, 9.3], "O7": [10.0, 5.03, 6.55], "O8": [5.79, 3.33, 10.43], "O9": [8.53, 1.88, 8.36], "O10": [7.07, 6.74, 3.72], "O11": [1.46, 0.36, 10.79], "O12": [7.92, 2.61, 2.26], "O13": [5.39, 5.78, 5.56], "O14": [0.49, 8.55, 7.24], "O15": [4.02, 2.86, 5.21], "O16": [6.0, 5.94, 0.99], "O17": [3.51, 4.44, 7.18], "O18": [4.45, 8.66, 11.23], "O19": [1.51, 5.47, 8.68], "O20": [9.86, 1.99, 3.77], "O21": [4.6, 10.38, 9.01], "O22": [5.09, 2.31, 7.8], "O23": [12.18, 5.91, 3.29], "O24": [9.88, 10.38, 3.54], "O25": [6.78, 9.06, 9.83], "O26": [9.41, 8.31, 7.53], "O27": [11.83, 3.64, 7.93], "O28": [8.7, 4.2, 4.27], "O29": [2.55, 6.57, 11.7], "O30": [4.52, 6.69, 3.18], "O32": [3.52, 9.5, 4.02], "O33": [2.98, 2.09, 1.7], "O34": [7.59, 9.15, 4.19], "O35": [8.92, 10.78, 6.07], "O36": [11.79, 7.1, 0.55], "O37": [2.09, 7.28, 2.06], "O38": [3.16, 7.34, 5.45], "O39": [9.9, 8.2, 10.32], "O41": [10.61, 10.66, 7.93], "O42": [11.69, 11.18, 5.49], "O43": [6.14, 11.06, 5.29], "O44": [8.09, 6.3, 8.86], "O45": [1.99, 9.15, 12.17], "O46": [9.56, 6.93, 4.5], "O47": [4.74, 9.85, 1.64], "O48": [6.4, 0.83, 10.17], "O49": [10.68, 5.1, 12.07], "O50": [1.28, 3.6, 5.04], "O51": [1.57, 10.99, 8.34], "O52": [6.34, 5.84, 10.79], "O53": [3.16, 3.58, 9.84], "O54": [2.15, 1.01, 4.26], "O55": [8.6, 6.08, 1.78], "O56": [5.14, 8.89, 6.92], "O57": [10.93, 6.17, 8.86], "O58": [1.33, 4.33, 0.86], "O59": [5.8, 4.98, 8.22], "O60": [4.45, 1.63, 11.86], "O61": [11.85, 9.54, 1.73], "O62": [12.17, 3.1, 11.04], "O63": [11.8, 3.23, 2.78], "O65": [10.1, 2.26, 0.67], "O66": [2.21, 10.68, 2.03], "O67": [8.61, 10.4, 11.59], "O68": [2.78, 8.4, 8.75], "Te69": [5.17, 10.75, 6.99], "Te71": [3.32, 7.68, 0.41], "Te73": [11.35, 11.49, 3.67], "Te74": [7.91, 10.97, 4.48], "Te75": [7.25, 2.13, 0.58], "Te76": [12.2, 7.74, 2.48], "Te77": [3.87, 3.1, 0.43], "Te78": [0.66, 5.61, 11.83], "Te79": [1.0, 1.65, 9.48], "Te80": [8.6, 5.63, 5.48], "Te81": [0.93, 10.39, 0.39], "Te82": [9.66, 3.51, 2.63], "Te83": [11.87, 5.39, 7.37], "Te84": [7.1, 4.67, 9.56], "Te85": [4.73, 1.87, 9.89], "Te86": [1.36, 4.02, 2.92], "Te87": [5.25, 3.78, 6.6], "Te88": [9.93, 9.16, 11.96], "Te89": [1.13, 9.24, 8.91], "Te90": [10.49, 9.53, 6.39], "Te91": [10.31, 3.4, 11.39], "Te92": [8.46, 7.77, 2.96], "Te93": [2.22, 8.96, 5.31], "Te94": [4.85, 8.55, 9.35], "Te95": [3.32, 5.2, 8.95], "Te96": [10.13, 1.62, 7.57], "Te97": [3.75, 11.19, 2.91], "Te98": [7.77, 10.62, 9.4], "Te100": [2.32, 2.21, 5.69], "Ge102": [9.52, 7.23, 8.88]}}, {"charge": "0", "unpaired_electrons": 0, "lowest_of_the_charges_tried_at_fermi_levels": "above 0.31 eV and below 2.49 eV", "formation_energy_in_r2scan_ev": -2.11, "bonds_of_the_added_Ge": "O at 1.70, O at 1.74, O at 1.76, O at 1.78 Å", "unpaired_electrons_tried_in_either_method": [0], "starts": {"HSE06": 2, "r²SCAN": 15}, "largest_force_ev_per_angstrom": 0.036, "relaxed_positions_of_atoms_that_moved_over_0.15_angstrom": {"O1": [7.16, 8.55, 1.36], "O2": [6.57, -0.11, 7.53], "O3": [0.85, 8.52, 4.27], "O4": [11.38, 10.38, 11.5], "O6": [11.06, 1.57, 9.25], "O7": [9.96, 5.18, 6.65], "O8": [5.8, 3.33, 10.41], "O9": [8.54, 1.91, 8.36], "O10": [7.07, 6.72, 3.7], "O11": [1.49, 0.27, 10.6], "O12": [7.91, 2.67, 2.25], "O13": [5.36, 5.76, 5.55], "O14": [0.51, 8.58, 7.29], "O15": [4.08, 2.88, 5.21], "O16": [5.98, 5.95, 0.99], "O17": [3.58, 4.43, 7.18], "O18": [4.48, 8.68, 11.3], "O19": [1.56, 5.5, 8.64], "O20": [9.83, 1.92, 3.68], "O21": [4.63, 10.4, 9.03], "O22": [5.18, 2.33, 7.79], "O23": [12.26, 5.89, 3.35], "O24": [9.93, 10.3, 3.58], "O25": [6.79, 9.07, 9.9], "O26": [9.41, 8.36, 7.58], "O27": [11.8, 3.71, 7.91], "O28": [8.85, 4.17, 4.32], "O30": [4.5, 6.68, 3.18], "O32": [3.62, 9.52, 4.12], "O33": [2.99, 2.03, 1.65], "O34": [7.57, 9.14, 4.2], "O35": [8.93, 10.77, 6.07], "O36": [11.78, 7.12, 0.54], "O37": [2.02, 7.34, 2.09], "O38": [3.15, 7.35, 5.47], "O39": [9.99, 8.29, 10.35], "O41": [10.6, 10.7, 7.95], "O42": [11.66, 11.22, 5.54], "O43": [6.18, 11.11, 5.3], "O44": [8.17, 6.35, 9.06], "O45": [2.02, 9.21, 12.19], "O46": [9.55, 6.95, 4.49], "O47": [4.75, 9.9, 1.66], "O48": [6.43, 0.85, 10.16], "O49": [10.71, 5.09, 12.03], "O50": [1.32, 3.63, 5.1], "O51": [1.58, 11.04, 8.22], "O52": [6.29, 5.83, 10.78], "O53": [3.19, 3.6, 9.83], "O54": [2.18, 1.03, 4.34], "O55": [8.6, 6.1, 1.74], "O56": [5.11, 8.91, 6.88], "O57": [11.01, 6.26, 8.88], "O58": [1.31, 4.33, 0.9], "O59": [5.88, 5.02, 8.19], "O60": [4.46, 1.64, 11.83], "O61": [11.87, 9.63, 1.66], "O62": [12.22, 3.03, 11.06], "O63": [11.8, 3.21, 2.87], "O65": [10.14, 2.27, 0.7], "O66": [2.23, 10.61, 2.18], "O67": [8.62, 10.43, 11.62], "O68": [2.78, 8.46, 8.85], "Te69": [5.2, 10.76, 6.99], "Te73": [11.39, 11.44, 3.7], "Te74": [7.93, 10.95, 4.47], "Te75": [7.26, 2.16, 0.58], "Te76": [12.12, 7.8, 2.52], "Te77": [3.86, 3.09, 0.42], "Te78": [0.69, 5.63, 11.86], "Te79": [1.05, 1.63, 9.42], "Te80": [8.6, 5.64, 5.46], "Te81": [0.97, 10.45, 0.43], "Te82": [9.74, 3.5, 2.61], "Te83": [11.88, 5.45, 7.37], "Te84": [7.12, 4.68, 9.58], "Te85": [4.75, 1.88, 9.86], "Te86": [1.37, 4.03, 2.98], "Te87": [5.32, 3.8, 6.59], "Te88": [9.98, 9.24, 12.0], "Te89": [1.14, 9.34, 8.94], "Te90": [10.52, 9.55, 6.41], "Te91": [10.38, 3.37, 11.38], "Te92": [8.44, 7.77, 2.94], "Te93": [2.27, 9.03, 5.38], "Te94": [4.84, 8.58, 9.44], "Te95": [3.36, 5.21, 8.94], "Te96": [10.13, 1.66, 7.56], "Te97": [3.78, 11.19, 2.96], "Te98": [7.8, 10.61, 9.43], "Te100": [2.38, 2.24, 5.75], "Ge102": [9.59, 7.28, 8.93]}}, {"charge": "−1", "unpaired_electrons": 1, "carriers": "some trapped elsewhere in the film", "formation_energy_in_r2scan_ev": 0.88, "correction_included_in_hse06_ev": 0.1, "bonds_of_the_added_Ge": "O at 1.73, O at 1.74, O at 1.74, O at 1.77 Å", "atoms_with_most_spin": [{"atom": "Te88", "spin": 0.56, "from_the_added_atom_angstrom": 3.6, "bonds": "O at 1.89, O at 1.99, O at 2.16 Å"}, {"atom": "O39", "spin": 0.13, "from_the_added_atom_angstrom": 1.7, "bonds": "Ge at 1.73, Te at 2.16 Å"}, {"atom": "O4", "spin": 0.1, "from_the_added_atom_angstrom": 5.1, "bonds": "Te at 1.93, Te at 1.99 Å"}], "other_minima": [{"uncorrected_energy_over_this_in_hse06_ev": 0.2, "unpaired_electrons": 1}, {"uncorrected_energy_over_this_in_hse06_ev": 0.56, "unpaired_electrons": 1, "carriers": "on or beside the defect"}], "unpaired_electrons_tried_in_either_method": [1], "starts": {"HSE06": 3, "r²SCAN": 22}, "largest_force_ev_per_angstrom": 0.034, "relaxed_positions_of_atoms_that_moved_over_0.15_angstrom": {"O1": [7.14, 8.6, 1.45], "O2": [6.27, -0.14, 7.47], "O3": [0.69, 8.34, 4.36], "O4": [11.1, 10.72, 11.76], "O5": [7.72, 11.43, 1.34], "O6": [10.87, 1.66, 9.25], "O7": [9.74, 4.88, 6.4], "O8": [5.59, 3.33, 10.36], "O9": [8.34, 1.99, 8.39], "O10": [6.97, 6.79, 3.73], "O11": [1.29, 0.41, 10.67], "O12": [8.35, 2.65, 2.05], "O13": [5.14, 5.5, 5.26], "O14": [0.16, 8.55, 7.35], "O15": [3.57, 2.59, 5.25], "O16": [5.74, 5.81, 0.91], "O17": [3.19, 4.31, 7.1], "O18": [4.22, 8.87, 11.28], "O19": [1.24, 5.51, 8.5], "O20": [9.87, 2.21, 4.15], "O21": [4.33, 10.43, 9.0], "O22": [4.76, 2.15, 7.81], "O23": [12.11, 5.74, 3.17], "O24": [9.72, 10.58, 3.6], "O25": [6.49, 8.99, 9.74], "O26": [9.12, 8.46, 7.72], "O27": [11.62, 3.66, 7.79], "O28": [8.14, 4.16, 4.35], "O30": [4.45, 6.71, 3.08], "O31": [3.93, 4.31, 2.2], "O32": [3.47, 9.27, 4.14], "O33": [3.16, 1.88, 1.73], "O34": [7.57, 9.14, 4.3], "O35": [8.73, 10.91, 6.12], "O36": [11.76, 7.12, 0.55], "O37": [1.94, 7.35, 2.12], "O38": [2.99, 7.13, 5.49], "O39": [9.13, 7.51, 10.5], "O40": [5.91, 2.93, 1.32], "O41": [10.36, 10.73, 8.01], "O42": [11.47, 11.14, 5.65], "O44": [7.79, 6.13, 8.32], "O45": [1.64, 9.17, 12.1], "O46": [9.42, 6.77, 4.47], "O47": [5.42, 10.47, 2.25], "O48": [6.25, 0.77, 10.1], "O50": [0.84, 3.46, 4.95], "O51": [1.32, 10.99, 8.25], "O52": [6.19, 5.92, 10.54], "O53": [2.87, 3.67, 9.86], "O54": [1.58, 0.86, 4.31], "O55": [8.39, 6.15, 1.69], "O56": [4.75, 8.88, 6.92], "O57": [10.62, 6.14, 8.68], "O58": [1.42, 4.3, 0.83], "O59": [5.49, 4.82, 8.06], "O60": [4.62, 1.54, 11.96], "O61": [11.89, 9.69, 1.86], "O62": [12.09, 3.22, 10.86], "O63": [11.55, 3.11, 2.4], "O64": [7.98, 4.37, -0.27], "O65": [9.67, 2.23, -0.16], "O66": [2.7, 10.31, 1.74], "O67": [8.37, 10.15, 11.41], "O68": [2.43, 8.44, 8.91], "Te69": [4.88, 10.73, 6.97], "Te70": [7.4, 6.39, 12.32], "Te71": [3.08, 7.95, 0.54], "Te72": [4.86, 7.32, 4.87], "Te73": [11.23, 11.61, 3.85], "Te74": [7.72, 10.99, 4.51], "Te75": [7.59, 2.31, 0.32], "Te76": [12.02, 7.81, 2.5], "Te77": [4.12, 3.01, 0.6], "Te78": [0.71, 5.66, 11.88], "Te79": [0.88, 1.68, 9.39], "Te80": [8.29, 5.67, 5.5], "Te81": [0.77, 10.52, 0.46], "Te82": [9.61, 3.73, 3.0], "Te83": [11.59, 5.4, 7.21], "Te84": [6.86, 4.66, 9.37], "Te85": [4.6, 1.79, 9.98], "Te86": [1.16, 3.85, 2.81], "Te87": [4.86, 3.54, 6.53], "Te88": [9.92, 9.12, 11.72], "Te89": [0.81, 9.34, 8.98], "Te90": [10.27, 9.57, 6.48], "Te91": [10.27, 3.73, 10.94], "Te92": [8.38, 7.78, 2.94], "Te93": [2.15, 8.84, 5.41], "Te94": [4.51, 8.6, 9.43], "Te95": [3.04, 5.18, 8.84], "Te96": [9.91, 1.69, 7.56], "Te97": [3.76, 11.14, 3.0], "Te98": [7.56, 10.48, 9.32], "Te99": [6.48, 10.17, 0.66], "Te100": [1.8, 2.06, 5.71], "Te101": [5.52, 5.15, 2.73], "Ge102": [9.14, 7.11, 8.82]}}, {"charge": "−2", "unpaired_electrons": 0, "carriers": "some trapped elsewhere in the film", "lowest_of_the_charges_tried_at_fermi_levels": "above 2.49 eV", "formation_energy_in_r2scan_ev": 2.35, "correction_included_in_hse06_ev": 0.28, "bonds_of_the_added_Ge": "O at 1.73, O at 1.75, O at 1.75, O at 1.78 Å", "trapped_pairs": [{"what": "a pair of electrons", "mainly_on": [{"atom": "Te88", "share": 0.55, "from_the_added_atom_angstrom": 3.6, "bonds": "O at 1.97, O at 2.02, O at 2.47 Å"}]}], "other_minima": [{"uncorrected_energy_over_this_in_hse06_ev": 0.53, "unpaired_electrons": 0, "carriers": "on or beside the defect"}], "unpaired_electrons_tried_in_either_method": [0, 2], "starts": {"HSE06": 3, "r²SCAN": 40}, "largest_force_ev_per_angstrom": 0.023, "relaxed_positions_of_atoms_that_moved_over_0.15_angstrom": {"O1": [7.07, 8.61, 1.48], "O2": [6.27, -0.22, 7.49], "O3": [0.7, 8.2, 4.39], "O4": [11.07, 10.72, 11.88], "O5": [7.79, 11.45, 1.25], "O6": [10.82, 1.67, 9.23], "O7": [9.74, 4.87, 6.32], "O8": [5.57, 3.28, 10.33], "O9": [8.32, 2.08, 8.31], "O10": [7.02, 6.74, 3.63], "O11": [1.23, 0.4, 10.65], "O12": [8.33, 2.69, 2.0], "O13": [5.23, 5.5, 5.3], "O14": [0.09, 8.55, 7.41], "O15": [3.55, 2.54, 5.2], "O16": [5.73, 5.73, 0.87], "O17": [3.17, 4.25, 7.04], "O18": [4.2, 8.85, 11.26], "O19": [1.22, 5.47, 8.45], "O20": [9.84, 2.17, 4.12], "O21": [4.3, 10.38, 8.99], "O22": [4.76, 2.09, 7.75], "O23": [12.11, 5.71, 3.14], "O24": [9.7, 10.54, 3.56], "O25": [6.46, 8.9, 9.72], "O26": [9.08, 8.46, 7.92], "O27": [11.58, 3.64, 7.73], "O28": [8.12, 4.14, 4.32], "O30": [4.47, 6.66, 3.07], "O31": [3.92, 4.27, 2.2], "O32": [3.46, 9.21, 4.12], "O33": [3.15, 1.85, 1.73], "O34": [7.58, 9.07, 4.3], "O35": [8.7, 10.88, 6.1], "O36": [11.79, 7.13, 0.52], "O37": [1.95, 7.31, 2.11], "O38": [3.04, 7.06, 5.49], "O39": [8.96, 7.04, 10.6], "O40": [5.88, 2.88, 1.29], "O41": [10.29, 10.75, 8.03], "O42": [11.42, 11.02, 5.64], "O44": [7.75, 6.04, 8.21], "O45": [1.63, 9.15, 12.1], "O46": [9.47, 6.7, 4.35], "O47": [5.53, 10.61, 2.28], "O48": [6.2, 0.71, 10.1], "O50": [0.83, 3.45, 4.93], "O51": [1.27, 10.99, 8.23], "O52": [6.14, 5.89, 10.45], "O53": [2.87, 3.66, 9.82], "O54": [1.52, 0.82, 4.35], "O55": [8.43, 6.2, 1.54], "O56": [4.73, 8.83, 6.91], "O57": [10.6, 6.11, 8.63], "O58": [1.45, 4.28, 0.82], "O59": [5.46, 4.74, 8.03], "O60": [4.53, 1.53, 11.91], "O61": [12.0, 9.7, 1.96], "O62": [12.06, 3.24, 10.83], "O63": [11.55, 3.07, 2.38], "O64": [7.97, 4.41, -0.36], "O65": [9.64, 2.26, -0.21], "O66": [2.85, 10.24, 1.64], "O67": [8.22, 10.04, 11.44], "O68": [2.37, 8.43, 8.91], "Te69": [4.88, 10.69, 6.96], "Te70": [7.38, 6.44, 12.17], "Te71": [3.09, 7.94, 0.53], "Te72": [4.9, 7.28, 4.85], "Te73": [11.21, 11.55, 3.85], "Te74": [7.7, 10.91, 4.48], "Te75": [7.59, 2.33, 0.27], "Te76": [12.03, 7.78, 2.49], "Te77": [4.09, 3.01, 0.58], "Te78": [0.73, 5.65, 11.87], "Te79": [0.83, 1.69, 9.37], "Te80": [8.29, 5.69, 5.4], "Te81": [0.77, 10.49, 0.48], "Te82": [9.61, 3.7, 2.99], "Te83": [11.55, 5.38, 7.15], "Te84": [6.84, 4.61, 9.31], "Te85": [4.56, 1.76, 9.96], "Te86": [1.16, 3.82, 2.8], "Te87": [4.85, 3.48, 6.48], "Te88": [9.92, 9.07, 11.63], "Te89": [0.76, 9.36, 9.02], "Te90": [10.2, 9.53, 6.56], "Te91": [10.24, 3.81, 10.94], "Te92": [8.41, 7.75, 2.82], "Te93": [2.16, 8.75, 5.4], "Te94": [4.45, 8.56, 9.41], "Te95": [3.02, 5.15, 8.77], "Te96": [9.89, 1.71, 7.52], "Te97": [3.81, 11.11, 2.94], "Te98": [7.53, 10.4, 9.37], "Te99": [6.53, 10.17, 0.61], "Te100": [1.78, 2.04, 5.71], "Ge102": [9.06, 6.99, 8.87]}}]}